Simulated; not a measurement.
{"formula": "SrGa2O4", "space_group": "I-42d", "property": "band gap", "method": {"name": "HSE06, without phonons or spin–orbit coupling, but for the values that name the coupling", "program": "dft", "known_error": "In our tests on crystals other than halides to which it gave 4 to 6 eV, HSE06 missed 14 measured band gaps by 0.4 eV on average, nearly always too narrow, and 28 edges of absorption by as much, either way."}, "notes": ["Coordinates of k are in the reciprocal axes of the conventional cell."], "caution": "The crystal's structure or ground state is in some doubt; see the notes after the results.", "structure": {"cell": {"a": 7.731, "c": 6.269}, "sites": [["Sr", "4a", 0, 0, 0], ["Ga", "8d", 0.4302, 0.25, 0.125], ["O", "16e", 0.0533, 0.7077, 0.8785]], "relaxed_in": "r²SCAN", "starting_structure": "a calculated one from the Alexandria database"}, "values": {"band_gap_eV": 4.62, "gap_type": "indirect, but nearly direct", "valence_top_at": "zone-boundary point k = (1, 0, 0)", "conduction_bottom_at": "Γ", "least_direct_gap_eV": 4.64, "least_direct_gap_at": "Γ", "band_gap_with_spin_orbit_eV": 4.62}, "measured": ["Measured on SrGa2O4 (phase not stated): optical gap 4.7 eV (optical absorption)."], "ground_state": {"method": "r²SCAN", "program": "dft", "energy_above_hull_meV_per_atom": 97, "band_gap_eV": 3.51, "magnetic_order": "none"}, "notes_on_the_results": {"notes": ["Spin–orbit coupling doesn't change the gap in r²SCAN on this structure, and so is taken not to change HSE06's.", "The remaining notes are on the crystal's structure and ground state.", "The crystal lies 97 meV per atom above another structure of this formula, one from the Materials Project in space group P2_1/c."]}, "run_times": {"this_property": ["HSE06 single point with band energies (14 atoms, 3×3×3 k-mesh, bands at 4 k-points): 17 s on 16 vCPUs (AMD EPYC).", "r²SCAN+SOC single point with band energies (14 atoms, 45 k-points, with a search for the band edges over many further k-points): 32 s on 16 vCPUs (AMD EPYC).", "Together these used 13 vCPU-minutes.", "Of these, the runs added for a study of the band edges with spin–orbit coupling (methods run: r²SCAN+SOC) used 8.5 vCPU-minutes.", "A calculation may also rest on runs that weren't added for it."]}}